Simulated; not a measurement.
{"formula": "Y4SnAsTe2", "space_group": "P2/m", "property": "orbital make-up of the electronic states", "method": {"name": "r²SCAN+rVV10, with Löwdin's projections of the states", "program": "our DFT code", "known_error": "In our tests on 61 crystals, our DFT code and VASP agreed within 0.05 eV on a centre and 1 point on a share nine times in ten, but another choice of orbitals often changes a share by 10 to 60% of itself, and typically moves a centre by 0.1 eV, or by 0.3 for an early metal's d and 0.7 for a metal's p."}, "notes": ["Our DFT code projects the states on free atoms' orbitals, made orthogonal by Löwdin's method, and our own script averages over energy, so counts and shares are approximate.", "A shell's centre is the mean energy of the middle 80% of its filled states, over all its element's atoms, and its marks are the means around their 10% and 90% points. Its count includes its share of the bonds, so a formally empty shell has one too.", "Energies are from the Fermi level, and states are counted down to −17 eV. A shell may have gaps between its marks, so its centre is a mean and needn't be a level. Weight in a distant band can pull a mark far out, and the centre too.", "Densities of states are of both spins, and are converged to about 5%, except beside narrow peaks and in dips. Those at the Fermi level are averaged over about 0.1 eV, so beside a steep edge they take in its tail.", "The rest of the states lies in shells that aren't named, such as most elements' outer s, or in no orbital, as between the atoms. Most metals' empty p shells aren't projected on, so their neighbours' counts and shares take in part of that weight.", "The d shell of Y is wide enough to take in part of the neighbours' states, so its weight in the filled states and at the Fermi level can be too high.", "These states are calculated without spin–orbit coupling, which would split Sn 5p and Te 5p."], "values": {"filled_shells": {"Y 4d": {"electrons_per_atom": 2.0, "centre_eV": null, "lower_mark_eV": null, "upper_mark_eV": -0.8}, "Sn 5s": {"electrons_per_atom": 1.3, "centre_eV": -7.59, "lower_mark_eV": -7.9, "upper_mark_eV": -6.1}, "Sn 5p": {"electrons_per_atom": 3.2, "centre_eV": -1.87, "lower_mark_eV": -3.8, "upper_mark_eV": -1.1}, "As 4s": {"electrons_per_atom": 1.5, "centre_eV": -11.27, "lower_mark_eV": -11.4, "upper_mark_eV": -11.0}, "As 4p": {"electrons_per_atom": 4.0, "centre_eV": -3.19, "lower_mark_eV": -4.4, "upper_mark_eV": -2.3}, "Te 5s": {"electrons_per_atom": 1.6, "centre_eV": -12.47, "lower_mark_eV": -12.8, "upper_mark_eV": -11.9}, "Te 5p": {"electrons_per_atom": 4.6, "centre_eV": -4.12, "lower_mark_eV": -5.2, "upper_mark_eV": -2.8}}, "states_at_the_fermi_level_per_eV_per_atom": 0.26, "mean_states_per_eV_per_atom_in_ranges_from_the_fermi_level": {"−1.5 to 0 eV": 0.26, "−0.3 to 0 eV": 0.22, "0 to 0.3 eV": 0.37, "0 to 1.5 eV": 0.51}, "shares_at_the_fermi_level_percent": {"Y 4d": 81, "Te 5p": 6, "Sn 5p": 5, "As 4p": 2, "the rest": 5}, "states_at_the_fermi_level_per_eV_per_atom_of_its_element": {"Y 4d": 0.42, "Sn 5s": 0.002, "Sn 5p": 0.11, "As 4s": 0.002, "As 4p": 0.049, "Te 5s": 0.002, "Te 5p": 0.058}}, "structure": {"cell": {"a": 7.441, "b": 4.287, "c": 7.505, "beta": 109.34}, "sites": [["Y", "2m", 0.2643, 0, 0.7756], ["Y", "2n", 0.2506, 0.5, 0.2307], ["Sn", "1a", 0, 0, 0], ["As", "1e", 0.5, 0.5, 0], ["Te", "1f", 0, 0.5, 0.5], ["Te", "1g", 0.5, 0, 0.5]], "relaxed_in": "r²SCAN+rVV10", "starting_structure": "a calculated one from the Alexandria database"}, "ground_state": {"method": "r²SCAN+rVV10", "program": "our DFT code", "energy_above_hull_meV_per_atom": 16, "magnetic_order": "none"}, "notes_on_the_results": {"notes": ["Part of Y 4d lies far down, among the s bands, which pull its lower mark down to −8.3 eV, and can pull its centre too, which comes out at −3.08 eV, so neither is given as a value.", "Within 1.5 eV of the Fermi level the density of states, per eV and atom and averaged over about 0.1 eV, is highest (0.88) at the lower end of that range. Within 1.5 eV of the Fermi level it is lowest (0.094) at −0.60 eV."]}, "run_times": {"this_property": ["Our DFT code, r²SCAN+rVV10 single point with density of states (8 atoms, 200 k-points, 1,500-point k-mesh for the density of states): 34 s on 16 vCPUs (AMD EPYC)."]}}